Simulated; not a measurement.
{"material": "amorphous Si₁O₁.₄₅N₀.₃₆ on In₂AsP", "family": "amorphous insulators on silicon, germanium and other cubic channels", "design": {"channel": "In2AsP", "host": "Si", "guest": "Si", "share": 0.4, "nitrogen": 0.2}, "what": "one periodic stack of amorphous Si₁O₁.₄₅N₀.₃₆ and In₂AsP(001), with two interfaces", "formula": "In48As20N24O98P20Si61", "method": "A stack is periodic, with two abrupt interfaces on In₂AsP(001), and has no native oxide, interlayer, hydrogen or fixed charge. Both of the channel's faces end in In. The insulator has just enough extra anions to take the electrons of the faces' cut bonds. The channel is an unstrained, ordered cell of eight atoms, and not a random alloy. The insulator was melted and quenched between the faces by the learned potential PET-MAD, with every mass set to 25 u, under restraints that keep the channel whole, its back bonds free of anions, the anions apart and the film unpolarised. Then r²SCAN relaxed it for up to about eight steps at one k-point, with the channel's inner planes held, and lined up the two sides by the potentials at their atoms. The insulator's edges are medians over 6 cells of the glass alone, which PET-MAD quenched and r²SCAN relaxed. They are from PBE0 with 1/ε∞ of exact exchange, in one snapshot of PET-MAD's zero-point and 300 K vibrations. The channel's edges are HSE06's at r²SCAN's lattice, with the valence edge raised as spin–orbit coupling raises r²SCAN's. The code is our DFT code, but for the channel's lattice and spin–orbit shift and the glass's ε∞, which are VASP's.", "check_against_measurements": {"summary": "This method failed its check, against internal photoemission from one group on 12 channels and photoemission from seven groups on silicon. Between channels, a change in the insulator's conduction edge over the channel's valence edge was 0.68 eV off (root mean square), where 0.5 was allowed and predicting no change gives 0.70. A change of insulator was 0.69 eV off for electrons, against 0.64, and 0.87 for holes, against 0.92. Without silica, both were about twice as far off as predicting no change. Against internal photoemission, the conduction edges of insulators other than silica lay 0.5 eV too low on silicon, on average, and 0.5 eV too high on germanium. Barriers for holes were 0.7 eV too high on average, and Al₂O₃'s and HfO₂'s on silicon 0.9 to 2.3 eV too high. Nine of the alloy channels weren't compared, SiGe among them. The channel's gap, which the barrier for electrons subtracts, is unchecked, as are the density, the permittivity and the bonds.", "properties": {}}, "caveats": ["The potential feels no long-range field, and it sets where the ions near the interface end up, and so the interface's dipole. Melting eight pairs again in r²SCAN moved their mean barriers by up to 0.7 eV, and the standard errors leave that out.", "A stack has a gap if r²SCAN gives it over 0.3 eV at its one k-point. The others are averaged in, and the mean is unsound if they are the majority.", "By our own rule, a cell is partly crystallised if its cations' strongest Bragg peak is over half a perfect crystal's. Glassy ones have 0.15 to 0.4 of it, and some lie between.", "The hybrid's gaps of these glasses can miss those of real films by about 2 eV either way. Silica's is 9.9 eV against a measured 8.9 (Afanas'ev and Stesmans, 2000)."], "this_stack": {"electron_barrier_ev": 3.838, "hole_barrier_ev": 2.82, "r2scan_gap_at_one_k_point_ev": 1.228}, "mean_of_all_stacks": {"electron_barrier_ev": null, "hole_barrier_ev": null, "percent_with_a_gap": 40.0}, "partly_crystallised": false, "strongest_bragg_peak_of_the_cations": 0.145, "mean_atom_of_the_channel_faces": {"bonds_to_insulator_anions": 2.0, "bonds_to_insulator_cations": 0.125, "bonds_along_the_face": 0.0, "share_with_under_four_bonds": 0.188}, "largest_force_left_ev_angstrom": 0.037, "quench_ps": 13.8, "structure_from_learned_potential": {"lattice_angstrom": [[12.012, 0.0, 0.0], [0.0, 12.012, 0.0], [0.0, 0.0, 35.147]], "sites_fractional": [["In", 0.9839, 0.9775, 0.4087], ["In", 0.2657, 0.2537, 0.4193], ["In", 0.028, 0.4961, 0.4223], ["In", 0.2706, 0.7942, 0.4214], ["In", 0.4583, 0.0244, 0.4365], ["In", 0.6709, 0.232, 0.4394], ["In", 0.4737, 0.4744, 0.429], ["In", 0.7531, 0.7809, 0.4323], ["P", 0.127, 0.3624, 0.3788], ["As", 0.3813, 0.1243, 0.3767], ["P", 0.1279, 0.8659, 0.3748], ["As", 0.3748, 0.629, 0.3882], ["P", 0.6182, 0.3758, 0.3877], ["As", 0.8539, 0.1376, 0.3875], ["P", 0.6065, 0.8881, 0.393], ["As", 0.8719, 0.6243, 0.3897], ["In", 0.9927, 0.2399, 0.3413], ["In", 0.2462, 0.0019, 0.3379], ["In", 0.9919, 0.7363, 0.3404], ["In", 0.2447, 0.5013, 0.3414], ["In", 0.5113, 0.2561, 0.3395], ["In", 0.7401, 0.9998, 0.3445], ["In", 0.5094, 0.7555, 0.3442], ["In", 0.7499, 0.5016, 0.3439], ["P", 0.125, 0.125, 0.299], ["As", 0.375, 0.375, 0.299], ["P", 0.125, 0.625, 0.299], ["As", 0.375, 0.875, 0.299], ["P", 0.625, 0.125, 0.299], ["As", 0.875, 0.375, 0.299], ["P", 0.625, 0.625, 0.299], ["As", 0.875, 0.875, 0.299], ["In", 0.004, 0.0, 0.2563], ["In", 0.246, 0.25, 0.2563], ["In", 0.004, 0.5, 0.2563], ["In", 0.246, 0.75, 0.2563], ["In", 0.504, 0.0, 0.2563], ["In", 0.746, 0.25, 0.2563], ["In", 0.504, 0.5, 0.2563], ["In", 0.746, 0.75, 0.2563], ["P", 0.125, 0.375, 0.2136], ["As", 0.375, 0.125, 0.2136], ["P", 0.125, 0.875, 0.2136], ["As", 0.375, 0.625, 0.2136], ["P", 0.625, 0.375, 0.2136], ["As", 0.875, 0.125, 0.2136], ["P", 0.625, 0.875, 0.2136], ["As", 0.875, 0.625, 0.2136], ["In", 0.004, 0.25, 0.1709], ["In", 0.246, 0.0, 0.1709], ["In", 0.004, 0.75, 0.1709], ["In", 0.246, 0.5, 0.1709], ["In", 0.504, 0.25, 0.1709], ["In", 0.746, 0.0, 0.1709], ["In", 0.504, 0.75, 0.1709], ["In", 0.746, 0.5, 0.1709], ["P", 0.125, 0.125, 0.1282], ["As", 0.375, 0.375, 0.1282], ["P", 0.125, 0.625, 0.1282], ["As", 0.375, 0.875, 0.1282], ["P", 0.625, 0.125, 0.1282], ["As", 0.875, 0.375, 0.1282], ["P", 0.625, 0.625, 0.1282], ["As", 0.875, 0.875, 0.1282], ["In", 0.0085, 0.0049, 0.0855], ["In", 0.2516, 0.2403, 0.0844], ["In", 0.0049, 0.503, 0.0843], ["In", 0.2404, 0.7523, 0.0878], ["In", 0.5092, 0.9969, 0.0863], ["In", 0.7551, 0.2435, 0.0857], ["In", 0.5042, 0.4999, 0.0853], ["In", 0.7635, 0.7329, 0.0885], ["P", 0.1392, 0.3808, 0.0427], ["As", 0.3894, 0.1227, 0.0416], ["P", 0.1542, 0.9001, 0.0477], ["As", 0.3843, 0.6474, 0.0462], ["P", 0.63, 0.3635, 0.0437], ["As", 0.901, 0.1445, 0.0391], ["P", 0.6516, 0.8704, 0.052], ["As", 0.9018, 0.6439, 0.0382], ["In", 0.0302, 0.2794, 0.9912], ["In", 0.3325, 0.96, 0.9943], ["In", 0.0411, 0.8437, 0.9924], ["In", 0.2918, 0.487, 0.0094], ["In", 0.5444, 0.2165, 0.9984], ["In", 0.7658, 0.0004, 0.0105], ["In", 0.5299, 0.7667, 0.006], ["In", 0.7409, 0.5222, 0.0174], ["O", 0.1883, 0.0014, 0.7343], ["N", 0.8704, 0.4666, 0.7942], ["Si", 0.3297, 0.5871, 0.5508], ["O", 0.1435, 0.1624, 0.9769], ["Si", 0.1936, 0.8812, 0.757], ["O", 0.8419, 0.7859, 0.8974], ["Si", 0.8824, 0.9503, 0.7107], ["O", 0.3536, 0.6937, 0.8336], ["Si", 0.281, 0.2013, 0.56], ["Si", 0.8337, 0.5442, 0.7534], ["O", 0.005, 0.2033, 0.4891], ["O", 0.906, 0.9837, 0.9093], ["Si", 0.7928, 0.3462, 0.7989], ["N", 0.7123, 0.2946, 0.5873], ["Si", 0.1597, 0.5142, 0.7842], ["O", 0.373, 0.1931, 0.8815], ["O", 0.1689, 0.3499, 0.4972], ["N", 0.5997, 0.0611, 0.6875], ["Si", 0.7773, 0.3891, 0.6184], ["O", 0.1087, 0.6919, 0.9794], ["Si", 0.2455, 0.4484, 0.4795], ["Si", 0.5819, 0.9801, 0.9511], ["O", 0.7359, 0.4703, 0.7322], ["Si", 0.4361, 0.7415, 0.6754], ["O", 0.0667, 0.4466, 0.5732], ["Si", 0.1103, 0.3193, 0.7326], ["N", 0.5175, 0.1725, 0.4638], ["Si", 0.9934, 0.0608, 0.8864], ["O", 0.6973, 0.8833, 0.5542], ["Si", 0.2947, 0.0078, 0.6237], ["Si", 0.587, 0.8799, 0.8178], ["O", 0.3776, 0.2011, 0.5269], ["O", 0.6066, 0.6095, 0.9892], ["O", 0.2773, 0.5437, 0.511], ["Si", 0.8064, 0.2237, 0.878], ["O", 0.4383, 0.52, 0.6277], ["O", 0.8291, 0.5092, 0.9247], ["N", 0.2094, 0.1476, 0.4639], ["O", 0.715, 0.416, 0.6578], ["Si", 0.1416, 0.9407, 0.6948], ["Si", 0.3898, 0.813, 0.5857], ["O", 0.312, 0.0725, 0.9395], ["O", 0.3884, 0.277, 0.8128], ["Si", 0.8476, 0.3964, 0.4868], ["Si", 0.1417, 0.6302, 0.9418], ["O", 0.3073, 0.839, 0.7771], ["Si", 0.3354, 0.8226, 0.8218], ["O", 0.2897, 0.1169, 0.5961], ["O", 0.2552, 0.5435, 0.5857], ["Si", 0.7854, 0.7996, 0.7781], ["O", 0.1804, 0.6047, 0.7501], ["N", 0.4369, 0.7472, 0.6253], ["Si", 0.194, 0.4243, 0.5897], ["O", 0.3538, 0.4245, 0.6853], ["N", 0.905, 0.326, 0.6079], ["Si", 0.6889, 0.5902, 0.4923], ["Si", 0.7757, 0.7941, 0.5304], ["N", 0.3259, 0.6556, 0.6897], ["Si", 0.1757, 0.0699, 0.9466], ["Si", 0.6598, 0.1775, 0.6084], ["Si", 0.6048, 0.0569, 0.8717], ["O", 0.2394, 0.5265, 0.951], ["Si", 0.5528, 0.1971, 0.6825], ["O", 0.1643, 0.17, 0.5393], ["O", 0.4503, 0.5271, 0.5513], ["O", 0.1899, 0.5183, 0.4457], ["O", 0.7613, 0.3121, 0.9093], ["Si", 0.6051, 0.9419, 0.5815], ["Si", 0.8431, 0.2906, 0.5646], ["O", 0.0684, 0.5602, 0.8143], ["O", 0.9313, 0.5564, 0.7217], ["N", 0.8378, 0.0886, 0.7133], ["Si", 0.7421, 0.0546, 0.6773], ["O", 0.6433, 0.9371, 0.8541], ["N", 0.2827, 0.4884, 0.8059], ["Si", 0.7312, 0.3718, 0.7007], ["O", 0.0361, 0.006, 0.8465], ["O", 0.0322, 0.7942, 0.8579], ["O", 0.8776, 0.8742, 0.9714], ["O", 0.6053, 0.9179, 0.6279], ["Si", 0.8276, 0.8876, 0.9277], ["Si", 0.5208, 0.6299, 0.6278], ["O", 0.5473, 0.3171, 0.8625], ["O", 0.5323, 0.3508, 0.5133], ["N", 0.4788, 0.8911, 0.9688], ["O", 0.6948, 0.91, 0.9345], ["O", 0.803, 0.6962, 0.5611], ["Si", 0.7202, 0.4407, 0.9101], ["O", 0.6255, 0.6453, 0.6013], ["N", 0.7963, 0.2655, 0.4772], ["O", 0.3473, 0.7206, 0.5544], ["O", 0.7547, 0.1233, 0.6374], ["O", 0.8183, 0.252, 0.7675], ["N", 0.6506, 0.8338, 0.7816], ["O", 0.9643, 0.4388, 0.8692], ["O", 0.4279, 0.218, 0.6978], ["Si", 0.9489, 0.5197, 0.8318], ["Si", 0.194, 0.0083, 0.4659], ["O", 0.4549, 0.238, 0.9498], ["Si", 0.8784, 0.1674, 0.4983], ["Si", 0.3563, 0.3205, 0.7144], ["O", 0.8603, 0.8718, 0.7472], ["N", 0.3625, 0.3652, 0.4632], ["Si", 0.4572, 0.2256, 0.8478], ["O", 0.8674, 0.1723, 0.545], ["Si", 0.4453, 0.2636, 0.4919], ["Si", 0.5434, 0.4807, 0.5233], ["O", 0.5604, 0.2217, 0.6368], ["O", 0.0195, 0.2196, 0.736], ["O", 0.0969, 0.8768, 0.7894], ["O", 0.6752, 0.4862, 0.869], ["Si", 0.3919, 0.4022, 0.7947], ["O", 0.4858, 0.8926, 0.5667], ["O", 0.277, 0.33, 0.5737], ["Si", 0.5251, 0.9609, 0.6631], ["O", 0.2339, 0.8799, 0.8458], ["O", 0.3426, 0.5253, 0.8806], ["Si", 0.3653, 0.5607, 0.8366], ["O", 0.0756, 0.4061, 0.7004], ["O", 0.1093, 0.0817, 0.9077], ["O", 0.234, 0.2726, 0.7235], ["O", 0.0386, 0.5786, 0.9192], ["O", 0.8928, 0.854, 0.5197], ["Si", 0.0134, 0.4123, 0.6152], ["O", 0.7972, 0.6675, 0.766], ["O", 0.2887, 0.8966, 0.5974], ["N", 0.0708, 0.9577, 0.4748], ["N", 0.7179, 0.7264, 0.4905], ["O", 0.9625, 0.4991, 0.6467], ["N", 0.6661, 0.5358, 0.5366], ["N", 0.1738, 0.8108, 0.7149], ["O", 0.4473, 0.4428, 0.9876], ["O", 0.8886, 0.6278, 0.8495], ["O", 0.8471, 0.8195, 0.8196], ["Si", 0.5941, 0.4238, 0.8385], ["Si", 0.0165, 0.5206, 0.6882], ["Si", 0.134, 0.219, 0.4973], ["O", 0.1688, 0.9429, 0.9633], ["O", 0.8578, 0.0411, 0.4858], ["O", 0.7899, 0.926, 0.6769], ["O", 0.116, 0.3921, 0.7712], ["Si", 0.885, 0.2125, 0.7295], ["O", 0.4153, 0.3796, 0.7507], ["Si", 0.7241, 0.5963, 0.5749], ["O", 0.9948, 0.3729, 0.944], ["Si", 0.1968, 0.6722, 0.7094], ["O", 0.6323, 0.2815, 0.7071], ["N", 0.5271, 0.628, 0.6775], ["Si", 0.4185, 0.142, 0.9216], ["O", 0.5536, 0.5484, 0.48], ["N", 0.5252, 0.0483, 0.9115], ["O", 0.9645, 0.4268, 0.4689], ["O", 0.4787, 0.8611, 0.691], ["O", 0.851, 0.3091, 0.6991], ["O", 0.2388, 0.6919, 0.9154], ["O", 0.0072, 0.9467, 0.6932], ["Si", 0.9586, 0.4688, 0.9152], ["O", 0.4138, 0.0171, 0.6451], ["N", 0.4814, 0.4907, 0.8203], ["O", 0.8163, 0.2868, 0.8385], ["O", 0.7213, 0.121, 0.8775], ["O", 0.6182, 0.0785, 0.5794], ["O", 0.6615, 0.3807, 0.8013], ["Si", 0.9338, 0.9248, 0.4825], ["O", 0.7921, 0.5106, 0.5997], ["O", 0.9313, 0.1791, 0.8846], ["O", 0.4494, 0.6074, 0.9384], ["O", 0.1422, 0.3809, 0.6303], ["Si", 0.4061, 0.542, 0.6735], ["Si", 0.9006, 0.7591, 0.8563], ["Si", 0.5278, 0.5233, 0.9643], ["N", 0.8972, 0.8634, 0.4414], ["O", 0.4565, 0.8792, 0.8271], ["Si", 0.0999, 0.8906, 0.8354], ["O", 0.8591, 0.3902, 0.5335], ["O", 0.1977, 0.9904, 0.6562], ["N", 0.6377, 0.0768, 0.9811], ["N", 0.3086, 0.9337, 0.4543], ["O", 0.5313, 0.1158, 0.8377], ["Si", 0.328, 0.5895, 0.92], ["O", 0.1048, 0.6192, 0.6812], ["O", 0.6194, 0.4524, 0.9404], ["O", 0.764, 0.4969, 0.4707]]}, "structure_after_r2scan": {"lattice_angstrom": [[12.012, 0.0, 0.0], [0.0, 12.012, 0.0], [0.0, 0.0, 35.147]], "sites_fractional": [["In", 0.9803, 0.9772, 0.4095], ["In", 0.2598, 0.2536, 0.419], ["In", 0.0194, 0.4948, 0.422], ["In", 0.2626, 0.789, 0.4232], ["In", 0.4508, 0.0218, 0.4375], ["In", 0.6584, 0.2337, 0.4394], ["In", 0.4647, 0.473, 0.428], ["In", 0.7482, 0.7812, 0.4319], ["P", 0.1208, 0.3617, 0.3786], ["As", 0.3764, 0.123, 0.3773], ["P", 0.1247, 0.8658, 0.3755], ["As", 0.3699, 0.6295, 0.3877], ["P", 0.6123, 0.3758, 0.3873], ["As", 0.8517, 0.138, 0.3882], ["P", 0.6025, 0.8887, 0.3929], ["As", 0.8676, 0.6257, 0.3898], ["In", 0.9899, 0.2366, 0.341], ["In", 0.2439, 0.9997, 0.3381], ["In", 0.9904, 0.7353, 0.3406], ["In", 0.2424, 0.4992, 0.3418], ["In", 0.5075, 0.2528, 0.3398], ["In", 0.7394, 0.9994, 0.3449], ["In", 0.5075, 0.7542, 0.3443], ["In", 0.7483, 0.5005, 0.3441], ["P", 0.125, 0.125, 0.299], ["As", 0.375, 0.375, 0.299], ["P", 0.125, 0.625, 0.299], ["As", 0.375, 0.875, 0.299], ["P", 0.625, 0.125, 0.299], ["As", 0.875, 0.375, 0.299], ["P", 0.625, 0.625, 0.299], ["As", 0.875, 0.875, 0.299], ["In", 0.004, 0.0, 0.2563], ["In", 0.246, 0.25, 0.2563], ["In", 0.004, 0.5, 0.2563], ["In", 0.246, 0.75, 0.2563], ["In", 0.504, 0.0, 0.2563], ["In", 0.746, 0.25, 0.2563], ["In", 0.504, 0.5, 0.2563], ["In", 0.746, 0.75, 0.2563], ["P", 0.125, 0.375, 0.2136], ["As", 0.375, 0.125, 0.2136], ["P", 0.125, 0.875, 0.2136], ["As", 0.375, 0.625, 0.2136], ["P", 0.625, 0.375, 0.2136], ["As", 0.875, 0.125, 0.2136], ["P", 0.625, 0.875, 0.2136], ["As", 0.875, 0.625, 0.2136], ["In", 0.004, 0.25, 0.1709], ["In", 0.246, 0.0, 0.1709], ["In", 0.004, 0.75, 0.1709], ["In", 0.246, 0.5, 0.1709], ["In", 0.504, 0.25, 0.1709], ["In", 0.746, 0.0, 0.1709], ["In", 0.504, 0.75, 0.1709], ["In", 0.746, 0.5, 0.1709], ["P", 0.125, 0.125, 0.1282], ["As", 0.375, 0.375, 0.1282], ["P", 0.125, 0.625, 0.1282], ["As", 0.375, 0.875, 0.1282], ["P", 0.625, 0.125, 0.1282], ["As", 0.875, 0.375, 0.1282], ["P", 0.625, 0.625, 0.1282], ["As", 0.875, 0.875, 0.1282], ["In", 0.008, 0.0055, 0.0846], ["In", 0.2504, 0.2404, 0.0837], ["In", 0.0041, 0.5039, 0.0834], ["In", 0.2405, 0.7514, 0.0874], ["In", 0.5072, 0.9986, 0.0857], ["In", 0.7539, 0.2441, 0.085], ["In", 0.5043, 0.4992, 0.085], ["In", 0.7624, 0.7336, 0.0879], ["P", 0.1363, 0.3789, 0.0409], ["As", 0.3847, 0.1203, 0.0404], ["P", 0.151, 0.8957, 0.0459], ["As", 0.3819, 0.6439, 0.0452], ["P", 0.6276, 0.3632, 0.0422], ["As", 0.8975, 0.1431, 0.0377], ["P", 0.6485, 0.8706, 0.0511], ["As", 0.8997, 0.6453, 0.0371], ["In", 0.0234, 0.2781, 0.9893], ["In", 0.3222, 0.9559, 0.9934], ["In", 0.0316, 0.8364, 0.9915], ["In", 0.2885, 0.4855, 0.0069], ["In", 0.5396, 0.2155, 0.9968], ["In", 0.7605, 0.9998, 0.0084], ["In", 0.5249, 0.7671, 0.0055], ["In", 0.7379, 0.5236, 0.0156], ["O", 0.1693, 0.0008, 0.7315], ["N", 0.8568, 0.4619, 0.7921], ["Si", 0.3153, 0.5873, 0.5494], ["O", 0.1291, 0.1533, 0.9757], ["Si", 0.1783, 0.8812, 0.7542], ["O", 0.831, 0.7824, 0.8952], ["Si", 0.8662, 0.9462, 0.7085], ["O", 0.3436, 0.6952, 0.829], ["Si", 0.2671, 0.2026, 0.5588], ["Si", 0.8191, 0.5402, 0.7518], ["O", 0.9941, 0.2032, 0.4871], ["O", 0.8966, 0.9799, 0.9074], ["Si", 0.7793, 0.3414, 0.7972], ["N", 0.6971, 0.2919, 0.5857], ["Si", 0.1476, 0.5125, 0.7821], ["O", 0.3609, 0.1911, 0.8812], ["O", 0.1573, 0.3497, 0.4948], ["N", 0.5831, 0.0583, 0.6858], ["Si", 0.7609, 0.3875, 0.6167], ["O", 0.1003, 0.6859, 0.9768], ["Si", 0.2353, 0.4483, 0.4779], ["Si", 0.5738, 0.9786, 0.9497], ["O", 0.7212, 0.466, 0.7307], ["Si", 0.4198, 0.7397, 0.6739], ["O", 0.051, 0.4495, 0.5714], ["Si", 0.0948, 0.3173, 0.7305], ["N", 0.5066, 0.1732, 0.4636], ["Si", 0.9834, 0.0574, 0.8844], ["O", 0.6834, 0.8824, 0.5528], ["Si", 0.2786, 0.0074, 0.6216], ["Si", 0.5742, 0.8796, 0.8152], ["O", 0.3652, 0.2023, 0.5262], ["O", 0.6029, 0.6108, 0.9876], ["O", 0.264, 0.5429, 0.5097], ["Si", 0.7961, 0.2205, 0.8764], ["O", 0.4243, 0.5168, 0.6258], ["O", 0.8245, 0.5075, 0.9214], ["N", 0.1996, 0.1464, 0.4626], ["O", 0.6991, 0.412, 0.6563], ["Si", 0.1244, 0.9383, 0.6921], ["Si", 0.3743, 0.8128, 0.584], ["O", 0.3006, 0.0676, 0.9387], ["O", 0.3746, 0.2771, 0.8126], ["Si", 0.836, 0.3958, 0.4857], ["Si", 0.1366, 0.6268, 0.9391], ["O", 0.294, 0.844, 0.774], ["Si", 0.3231, 0.8245, 0.8185], ["O", 0.2748, 0.1183, 0.5949], ["O", 0.2402, 0.5445, 0.5844], ["Si", 0.7723, 0.7955, 0.7761], ["O", 0.1664, 0.6036, 0.7483], ["N", 0.42, 0.7461, 0.6236], ["Si", 0.1779, 0.4258, 0.5879], ["O", 0.3398, 0.4226, 0.6839], ["N", 0.8895, 0.3266, 0.606], ["Si", 0.6774, 0.5891, 0.4913], ["Si", 0.7638, 0.7936, 0.5296], ["N", 0.3111, 0.6529, 0.6884], ["Si", 0.164, 0.0628, 0.9451], ["Si", 0.644, 0.1757, 0.6069], ["Si", 0.593, 0.0562, 0.8702], ["O", 0.2362, 0.5253, 0.9481], ["Si", 0.5369, 0.1942, 0.6808], ["O", 0.1513, 0.171, 0.5377], ["O", 0.4366, 0.5283, 0.5499], ["O", 0.1819, 0.5191, 0.4439], ["O", 0.7524, 0.3106, 0.9074], ["Si", 0.5901, 0.9402, 0.58], ["Si", 0.828, 0.2883, 0.5632], ["O", 0.0549, 0.559, 0.8116], ["O", 0.9158, 0.5543, 0.7199], ["N", 0.8225, 0.0845, 0.7114], ["Si", 0.7254, 0.0512, 0.6757], ["O", 0.6306, 0.9375, 0.8514], ["N", 0.2709, 0.4885, 0.804], ["Si", 0.7158, 0.3676, 0.6991], ["O", 0.0242, 0.003, 0.8443], ["O", 0.0203, 0.7904, 0.8553], ["O", 0.8689, 0.8707, 0.9694], ["O", 0.5891, 0.9154, 0.6263], ["Si", 0.8183, 0.8838, 0.9257], ["Si", 0.5046, 0.629, 0.6257], ["O", 0.5329, 0.3196, 0.862], ["O", 0.5208, 0.352, 0.5125], ["N", 0.4712, 0.8907, 0.9683], ["O", 0.6857, 0.9077, 0.9327], ["O", 0.7903, 0.6962, 0.5606], ["Si", 0.7141, 0.4402, 0.9075], ["O", 0.6083, 0.6473, 0.5989], ["N", 0.787, 0.2644, 0.4756], ["O", 0.3321, 0.7209, 0.5525], ["O", 0.7383, 0.121, 0.6361], ["O", 0.8033, 0.2474, 0.7656], ["N", 0.6373, 0.8297, 0.7795], ["O", 0.956, 0.4346, 0.8662], ["O", 0.4119, 0.2149, 0.6958], ["Si", 0.9368, 0.5161, 0.8292], ["Si", 0.1863, 0.0071, 0.4658], ["O", 0.4424, 0.2325, 0.9496], ["Si", 0.8683, 0.1661, 0.4968], ["Si", 0.3406, 0.3172, 0.7125], ["O", 0.8463, 0.8671, 0.745], ["N", 0.3528, 0.3653, 0.4623], ["Si", 0.4443, 0.2264, 0.8475], ["O", 0.856, 0.171, 0.5434], ["Si", 0.4344, 0.2641, 0.4916], ["Si", 0.5308, 0.4822, 0.5224], ["O", 0.5443, 0.2198, 0.6351], ["O", 0.0042, 0.2175, 0.7342], ["O", 0.0828, 0.8737, 0.7869], ["O", 0.6669, 0.4841, 0.8664], ["Si", 0.379, 0.4002, 0.7932], ["O", 0.4713, 0.8912, 0.5648], ["O", 0.2611, 0.3318, 0.5719], ["Si", 0.5085, 0.9585, 0.6613], ["O", 0.2212, 0.878, 0.8431], ["O", 0.3397, 0.5309, 0.8779], ["Si", 0.3563, 0.5625, 0.8333], ["O", 0.0586, 0.4038, 0.6983], ["O", 0.0996, 0.0767, 0.9058], ["O", 0.2176, 0.2698, 0.7206], ["O", 0.0358, 0.5743, 0.9154], ["O", 0.881, 0.8535, 0.5192], ["Si", 0.9974, 0.4132, 0.6132], ["O", 0.7837, 0.6634, 0.7647], ["O", 0.2732, 0.8974, 0.5948], ["N", 0.0632, 0.9569, 0.4751], ["N", 0.7088, 0.725, 0.4895], ["O", 0.9469, 0.4995, 0.6448], ["N", 0.6536, 0.5363, 0.5355], ["N", 0.1589, 0.8095, 0.7125], ["O", 0.4447, 0.4433, 0.9854], ["O", 0.8763, 0.6237, 0.8473], ["O", 0.8343, 0.8159, 0.8175], ["Si", 0.5823, 0.4225, 0.8367], ["Si", 0.0008, 0.5191, 0.6864], ["Si", 0.1228, 0.2187, 0.4954], ["O", 0.1562, 0.9359, 0.9613], ["O", 0.8488, 0.0395, 0.4843], ["O", 0.772, 0.9223, 0.6753], ["O", 0.1046, 0.3902, 0.769], ["Si", 0.8699, 0.2085, 0.7276], ["O", 0.3992, 0.3731, 0.7493], ["Si", 0.7093, 0.5975, 0.5741], ["O", 0.9899, 0.3711, 0.9414], ["Si", 0.1819, 0.6704, 0.7074], ["O", 0.6166, 0.2778, 0.7056], ["N", 0.5107, 0.6271, 0.6752], ["Si", 0.4067, 0.1378, 0.9208], ["O", 0.5419, 0.5489, 0.4789], ["N", 0.5143, 0.0455, 0.9103], ["O", 0.9536, 0.4286, 0.4688], ["O", 0.4613, 0.8595, 0.6894], ["O", 0.8352, 0.3047, 0.6971], ["O", 0.233, 0.6928, 0.9137], ["O", 0.99, 0.9426, 0.6902], ["Si", 0.9536, 0.4657, 0.912], ["O", 0.3975, 0.0146, 0.6432], ["N", 0.471, 0.4899, 0.8173], ["O", 0.8052, 0.2823, 0.8366], ["O", 0.7105, 0.1182, 0.8764], ["O", 0.603, 0.0766, 0.5779], ["O", 0.6479, 0.3741, 0.7999], ["Si", 0.9256, 0.9233, 0.4823], ["O", 0.7743, 0.5107, 0.5993], ["O", 0.921, 0.1755, 0.8829], ["O", 0.4445, 0.6101, 0.9369], ["O", 0.1259, 0.381, 0.6283], ["Si", 0.3913, 0.5399, 0.6716], ["Si", 0.8887, 0.7551, 0.854], ["Si", 0.5242, 0.5258, 0.9623], ["N", 0.8941, 0.86, 0.4411], ["O", 0.4435, 0.8822, 0.8244], ["Si", 0.0871, 0.8875, 0.8329], ["O", 0.8441, 0.3887, 0.5323], ["O", 0.1806, 0.9893, 0.6537], ["N", 0.6327, 0.0758, 0.9789], ["N", 0.301, 0.9325, 0.4545], ["O", 0.5197, 0.1181, 0.8369], ["Si", 0.3241, 0.592, 0.9177], ["O", 0.0899, 0.6168, 0.6795], ["O", 0.6151, 0.455, 0.9383], ["O", 0.751, 0.4951, 0.4694]]}, "definitions": "The barrier for holes is the channel's valence edge less the insulator's, and that for electrons is the insulator's conduction edge less the channel's. By our own rule, the glass's valence edge passes over one filled level for every 20 anions, which in oxides usually puts it 0.2 to 0.7 eV under the highest, and with nitrogen can put it further. Its conduction edge passes over up to as many empty levels that are spread over fewer than ten atoms.", "notes_on_the_results": {"why_null": "Most of this design's stacks have no gap, so charge can cross their interfaces and pin the line-up. The mean barriers are left null, as are those of each stack with no gap."}, "run_times": ["r²SCAN and HSE06 on the channel's crystal in our DFT code (8 atoms): 118 s on 16 vCPUs (AMD EPYC).", "melt, quench and vibrations of the glass with PET-MAD, 6 runs (121 atoms): 1,526 to 1,768 s each on 4 vCPUs (Intel Xeon).", "r²SCAN relaxation of the glass in our DFT code, 6 runs (121 atoms): 119 to 493 s each on 16 vCPUs (AMD EPYC, Intel Xeon).", "levels of the glass in our DFT code, once with HSE06 and twice with dielectric-dependent PBE0, 6 runs (121 atoms): 172 to 542 s each on 16 vCPUs (AMD EPYC, Intel Xeon).", "melt and quench of the insulator on the channel with PET-MAD, 10 runs (271 atoms): 599 to 2,155 s each on 16 vCPUs (AMD EPYC, Intel Xeon).", "r²SCAN relaxation of the stack in our DFT code, 10 runs (271 atoms): 300 to 560 s each on 16 vCPUs (AMD EPYC, Intel Xeon)."]}